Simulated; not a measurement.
{"subject": "A step of wet etching: the Si–N bond of Si(OSiH₃)₃–NHSiH₃, attacked in water by HF with H₃O⁺, with 3 further water molecules", "context": "The cluster is a free molecule that stands for one site of silicon oxynitride, with no lattice to hold it. The etchant is met in acidified HF. Clusters and etchants are crossed systematically, so this needn't be a workable etch, and one step's rate isn't a film's etch rate.", "cluster_smiles": "[SiH3]O[Si:1](O[SiH3])(O[SiH3])[NH:2][SiH3]", "etchant_smiles": "[FH:3].[OH3+]", "numbered_atoms": "1 is the centre, 2 leaves it, and 3 or an atom like it attacks. Protons on N, O, S and halogens are free to move, so the names are of the starting forms.", "total_charge": 1, "method": {"search": "A learned potential (OrbMol-v2), with a correction for the solvent that we fitted to DFT, searched at random for the complexes, intermediates and saddles, with protons passing directly or by way of the other molecules. It kept only paths on which the named etchant breaks the named bond, though a water may bind the centre too, and which leave the cluster's other bonds whole. So an attack by another of the molecules, on another bond or on a capping group may be faster. Most of that search ran on a quicker network that we taught to copy the potential, which then refined the lowest. All structures are closed shells, so no path by way of radicals, or of the solid's own electrons and holes, was searched.", "structures_and_vibrations": "B3LYP-D4 in PySCF, in a C-PCM continuum of water with SMD's radii (but at least 2 Å for metals), then converged the lowest candidates, followed each saddle downhill to both its ends by relaxations in short steps, and gave the vibrations, by differences of its forces. Its basis is def2-SVP on H to F, and def2-TZVP on heavier atoms without the main groups' f functions, with diffuse functions on N, chalcogens and halogens. Every structure, vibration and energy here is from DFT or beyond. ", "energies": "Final energies are single points by PySCF, in the def2-TZVPD basis with density fitting, in SMD's continuum of water at 25 °C, with SMD18's radii for Br and I and at least 2 Å for each metal. Elements past Kr have def2's scalar-relativistic core potentials, and there is no other relativity, no spin–orbit coupling and no counterpoise correction. The second continuum is C-PCM, with 1.2 times the van der Waals radii (1.32 Å for H, and at least 2.4 Å for metals) and no surface tensions. The values in a vacuum are on the same structures. There most ions with two or more negative charges don't bind their last electrons, which only the basis holds in. CCSD(T) is a composite estimate of its basis limit in a vacuum, with ωB97M-V's solvation energy added: Hartree–Fock in quadruple zeta, MP2's correlation extrapolated from triple and quadruple zeta (both by PySCF), and Psi4's DLPNO-CCSD(T) less its local MP2 in triple zeta, with its normal cut-offs, but for a tight one on pairs and looser ones on triples. The bases are jun-cc-pV(n+d)Z for H, B to F and Al to Cl, cc-pwCVnZ for the d block, and aug-cc-pwCVnZ less its highest diffuse shell for the heavier p block, with core potentials from Cu on. The d block's outer cores and the heavier p block's d shells are correlated, and other cores are frozen. On 14 small reactions of ours, the local approximation was 0.014 eV (0.6% of their mean size) from canonical CCSD(T) on average, and at most 0.04 eV (3%), and bound every complex a little too weakly.", "charges_and_bond_orders": "Charges, Wiberg's bond orders (both in intrinsic atomic orbitals) and frontier levels are ωB97M-V's in SMD. Atoms are numbered by their lines in that point's own structure, and angles are in degrees.", "free_energies": "A free energy adds to each method's energy the zero-point and thermal terms of a rigid rotor and harmonic oscillator, with Grimme's free-rotor entropy for soft modes, at 1 mol/L. Each state is the lowest arrangement that was found for it, with no symmetry number or entropy of conformers, so values are for one bond. Changes of conformer and of hydrogen bonds, the moves of protons away from an intermediate's centre or within the reactants' and products' complexes, and a metal's uptake of water are all taken to be fast.", "barriers_and_rates": "The barrier is the largest rise in free energy along the path, from the separate reactants, their complex, or any intermediate that is reached before that rise's top. B3LYP-D4, with estimated thermal terms, judges which minima off the path are so reached. But where such a minimum seemed deep enough to raise the barrier, and its way in lay within about 30 kJ/mol of that top, ωB97M-V at 25 °C settles it for all methods. Every method's barrier is along the path that is lowest by ωB97M-V, which needn't be its own lowest. Rates are Eyring's, with no tunnelling or recrossing. The continuum is that of pure water at 25 °C at every temperature, which is a rough stand-in for a hot or concentrated bath, and its own entropy is counted in the energy. Bringing molecules together costs a gas's entropy here, so a barrier from the separate reactants probably grows too fast with temperature, by roughly 15 kJ/mol in 100 K, and these rates give no reliable activation energy."}, "known_errors": "These calculations missed their check against measurements, in every method. On 31 measured rates of molecules in water, ωB97M-V's barriers are 13 kJ/mol (17%) off on average, which is over a hundredfold in rate. It orders 49 of 53 clearly different pairs of molecules' rates rightly, but its differences are about as far off as the measured ones are large. Against 19 etch rates of Si, Ge and their compounds, each taken as one site's barrier, it's 27 kJ/mol (30%) off, and orders only 16 of 21 clear pairs rightly, so it doesn't predict selectivities. Its 22 activation energies are 30 kJ/mol (51%) too low on average. No molecule tested an oxidation, fluoride's attack on Si, or any bond of Si or Ge but Si–O, and nothing tested HfO₂, ZrO₂, a low-k film or any III–V compound but AlN. For Si–N bonds, ωB97M-V's barriers are 38 kJ/mol (40%) too low on average against six etch rates of silicon nitride, and they wrongly make it faster than silica in dilute HF. In our own tests, three new searches in place of the one, with an earlier and less thorough way of following them up, moved 102 barriers by 4 kJ/mol (6%) on average, 13 of them by over 10, and by at most 26. Converging and vibrating the structures again in a triple-zeta basis on every atom moved 21 smaller cases' barriers by 1.2 kJ/mol (1.4%) on average, and by at most 4. The forces leave out the grid's response. Adding it, on a finer grid, moved 34 structures' free energies by 0.3 kJ/mol on average (0.4% of a typical barrier), and by at most 3.", "separate_reactants": {"about": "The zero of every level is the cluster alone at 1 mol/L, and the etchant together with its waters at 1 mol/L, each in the continuum. That leaves out the coming together of HF and H₃O⁺ from a dilute bath, whose free energy is +21 kJ/mol by ωB97M-V at 1 mol/L, from three waters round each.", "cluster": {"centre": "Si3", "centre's_charge": 1.9, "centre's_neighbours": [{"atoms": "Si3–N2", "group": "NH(Si), which leaves", "length_ang": 1.697, "bond_order": 0.79, "charge": -1.2, "hydrogen_bonds_accepted": 0}, {"atoms": "Si3–O4", "group": "O(Si)", "length_ang": 1.627, "bond_order": 0.72, "charge": -1.01, "hydrogen_bonds_accepted": 0, "angle_from_the_leaving_atom": 106}, {"atoms": "Si3–O6", "group": "O(Si)", "length_ang": 1.635, "bond_order": 0.71, "charge": -1.01, "hydrogen_bonds_accepted": 0, "angle_from_the_leaving_atom": 114}, {"atoms": "Si3–O8", "group": "O(Si)", "length_ang": 1.626, "bond_order": 0.73, "charge": -1.01, "hydrogen_bonds_accepted": 0, "angle_from_the_leaving_atom": 112}], "highest_filled_eV": -9.997, "lowest_empty_eV": 0.778}, "etchant_with_its_waters": {"molecules": "HF + H₃O⁺ + 3 H₂O", "highest_filled_eV": -12.274, "imaginary_modes_counted_as_real_per_cm": ["30i"]}}, "mechanism": "associative: the centre takes a new group, and the bond breaks afterwards", "lowest_path_found": [{"point": "the reactants' complex", "molecules": "Si₅H₁₄NO₃⁺ + HF + 4 H₂O", "free_energy_at_25_C_kJ_per_mol": {"ωB97M-V": 23.4, "PBE0-D3(BJ)": 21.4, "r²SCAN-D4": 25.2, "LC-ωPBE-D3(BJ)": 21.8, "ωB97M-V in C-PCM": 19.7}, "energy_without_thermal_terms_by_ωB97M-V_kJ_per_mol": -41.9, "centre": "Si3", "centre's_charge": 1.93, "centre's_neighbours": [{"atoms": "Si3–N8", "group": "NH₂(Si), which leaves", "length_ang": 1.8, "bond_order": 0.58, "charge": -0.99, "hydrogen_bonds_accepted": 0}, {"atoms": "Si3–O2", "group": "O(Si)", "length_ang": 1.603, "bond_order": 0.78, "charge": -1.0, "hydrogen_bonds_accepted": 0, "angle_from_the_leaving_atom": 108}, {"atoms": "Si3–O4", "group": "O(Si)", "length_ang": 1.598, "bond_order": 0.78, "charge": -1.0, "hydrogen_bonds_accepted": 0, "angle_from_the_leaving_atom": 106}, {"atoms": "Si3–O6", "group": "O(Si)", "length_ang": 1.601, "bond_order": 0.77, "charge": -1.0, "hydrogen_bonds_accepted": 0, "angle_from_the_leaving_atom": 105}]}, {"point": "saddle 1", "what": "Between the two ends of its descents, Si3–F10 forms, H28 moves from F10 to O14 and H36 moves from O14 to O11.", "unstable_mode_per_cm": "209i", "that_mode_mostly_changes": ["F10–H28", "Si3–F10", "O14–H28"], "free_energy_at_25_C_kJ_per_mol": {"ωB97M-V": 34.5, "PBE0-D3(BJ)": 42.7, "r²SCAN-D4": 40.0, "LC-ωPBE-D3(BJ)": 36.7, "ωB97M-V in C-PCM": 32.3}, "energy_without_thermal_terms_by_ωB97M-V_kJ_per_mol": -41.1, "centre": "Si3", "centre's_charge": 1.89, "centre's_neighbours": [{"atoms": "Si3–N8", "group": "NH₂(Si), which leaves", "length_ang": 1.852, "bond_order": 0.53, "charge": -0.95, "hydrogen_bonds_accepted": 0}, {"atoms": "Si3–O2", "group": "O(Si)", "length_ang": 1.618, "bond_order": 0.75, "charge": -0.99, "hydrogen_bonds_accepted": 1, "angle_from_the_leaving_atom": 99}, {"atoms": "Si3–O4", "group": "O(Si)", "length_ang": 1.604, "bond_order": 0.77, "charge": -1.0, "hydrogen_bonds_accepted": 0, "angle_from_the_leaving_atom": 98}, {"atoms": "Si3–O6", "group": "O(Si)", "length_ang": 1.61, "bond_order": 0.76, "charge": -1.0, "hydrogen_bonds_accepted": 0, "angle_from_the_leaving_atom": 98}, {"atoms": "Si3–F10", "group": "F", "length_ang": 2.339, "bond_order": 0.15, "charge": -0.57, "hydrogen_bonds_accepted": 1, "angle_from_the_leaving_atom": 179}], "other_changing_bonds": [{"atoms": "F10–H28", "length_ang": 1.166, "bond_order": 0.38}, {"atoms": "O11–H36", "length_ang": 1.555, "bond_order": 0.18}, {"atoms": "O14–H28", "length_ang": 1.182, "bond_order": 0.45}, {"atoms": "O14–H36", "length_ang": 1.024, "bond_order": 0.66}]}, {"point": "intermediate 1", "what": "an adduct", "molecules": "Si₅H₁₄NO₃F + H₃O⁺ + 3 H₂O", "free_energy_at_25_C_kJ_per_mol": {"ωB97M-V": -9.3, "PBE0-D3(BJ)": 0.0, "r²SCAN-D4": -4.0, "LC-ωPBE-D3(BJ)": -6.5, "ωB97M-V in C-PCM": -1.5}, "energy_without_thermal_terms_by_ωB97M-V_kJ_per_mol": -93.4, "centre": "Si3", "centre's_charge": 1.88, "centre's_neighbours": [{"atoms": "Si3–N8", "group": "NH₂(Si), which leaves", "length_ang": 1.964, "bond_order": 0.44, "charge": -0.92, "hydrogen_bonds_accepted": 0}, {"atoms": "Si3–O2", "group": "O(Si)", "length_ang": 1.666, "bond_order": 0.68, "charge": -1.0, "hydrogen_bonds_accepted": 1, "angle_from_the_leaving_atom": 89}, {"atoms": "Si3–O4", "group": "O(Si)", "length_ang": 1.65, "bond_order": 0.69, "charge": -1.01, "hydrogen_bonds_accepted": 0, "angle_from_the_leaving_atom": 86}, {"atoms": "Si3–O6", "group": "O(Si)", "length_ang": 1.665, "bond_order": 0.69, "charge": -1.0, "hydrogen_bonds_accepted": 1, "angle_from_the_leaving_atom": 89}, {"atoms": "Si3–F10", "group": "F", "length_ang": 1.72, "bond_order": 0.49, "charge": -0.6, "hydrogen_bonds_accepted": 0, "angle_from_the_leaving_atom": 179}], "imaginary_modes_counted_as_real_per_cm": ["28i"]}, {"point": "saddle 2", "what": "Between the two ends of its descents, Si3–N8 breaks.", "unstable_mode_per_cm": "166i", "that_mode_mostly_changes": ["Si3–N8"], "free_energy_at_25_C_kJ_per_mol": {"ωB97M-V": 3.7, "PBE0-D3(BJ)": 12.9, "r²SCAN-D4": 10.4, "LC-ωPBE-D3(BJ)": 7.9, "ωB97M-V in C-PCM": 10.2}, "energy_without_thermal_terms_by_ωB97M-V_kJ_per_mol": -69.2, "centre": "Si3", "centre's_charge": 1.94, "centre's_neighbours": [{"atoms": "Si3–N8", "group": "NH₂(Si), which leaves", "length_ang": 2.463, "bond_order": 0.19, "charge": -0.97, "hydrogen_bonds_accepted": 0}, {"atoms": "Si3–O2", "group": "O(Si)", "length_ang": 1.641, "bond_order": 0.69, "charge": -1.0, "hydrogen_bonds_accepted": 1, "angle_from_the_leaving_atom": 80}, {"atoms": "Si3–O4", "group": "O(Si)", "length_ang": 1.609, "bond_order": 0.76, "charge": -1.0, "hydrogen_bonds_accepted": 0, "angle_from_the_leaving_atom": 84}, {"atoms": "Si3–O6", "group": "O(Si)", "length_ang": 1.605, "bond_order": 0.76, "charge": -1.0, "hydrogen_bonds_accepted": 0, "angle_from_the_leaving_atom": 83}, {"atoms": "Si3–F10", "group": "F", "length_ang": 1.666, "bond_order": 0.54, "charge": -0.58, "hydrogen_bonds_accepted": 1, "angle_from_the_leaving_atom": 177}]}, {"point": "the products' complex", "molecules": "Si₄H₉O₃F + SiH₆N⁺ + 4 H₂O", "free_energy_at_25_C_kJ_per_mol": {"ωB97M-V": -43.6, "PBE0-D3(BJ)": -38.7, "r²SCAN-D4": -36.6, "LC-ωPBE-D3(BJ)": -38.2, "ωB97M-V in C-PCM": -50.4}, "energy_without_thermal_terms_by_ωB97M-V_kJ_per_mol": -116.8, "centre": "Si3", "centre's_charge": 2.0, "centre's_neighbours": [{"atoms": "Si3–N8", "group": "NH₃(Si), which leaves", "length_ang": 4.816, "bond_order": 0, "charge": -0.81, "hydrogen_bonds_accepted": 0}, {"atoms": "Si3–O2", "group": "O(Si)", "length_ang": 1.615, "bond_order": 0.74, "charge": -1.01, "hydrogen_bonds_accepted": 1}, {"atoms": "Si3–O4", "group": "O(Si)", "length_ang": 1.596, "bond_order": 0.78, "charge": -1.01, "hydrogen_bonds_accepted": 0}, {"atoms": "Si3–O6", "group": "O(Si)", "length_ang": 1.617, "bond_order": 0.74, "charge": -1.0, "hydrogen_bonds_accepted": 1}, {"atoms": "Si3–F10", "group": "F", "length_ang": 1.606, "bond_order": 0.64, "charge": -0.57, "hydrogen_bonds_accepted": 0}]}], "barrier": {"at_25_C_kJ_per_mol": {"ωB97M-V": 34.5, "PBE0-D3(BJ)": 42.7, "r²SCAN-D4": 40.0, "LC-ωPBE-D3(BJ)": 36.7, "ωB97M-V in C-PCM": 32.3}, "range_over_the_methods_kJ_per_mol": 10.4, "that_range_as_percent_of_ωB97M-V's_barrier": 30, "by_ωB97M-V_it_runs": "from the separate reactants to saddle 1", "its_parts_by_ωB97M-V_kJ_per_mol": {"energy_in_a_vacuum": -108.2, "the_continuum": 67.1, "zero_point_energy": 14.9, "thermal_enthalpy": -0.7, "minus_T_times_entropy": 61.4}, "the_same_rise_by_the_structures'_B3LYP-D4_kJ_per_mol": 39.5}, "rates": [{"celsius": 25, "barrier_by_ωB97M-V_kJ_per_mol": 34.5, "log10_of_the_rate_per_second_with_1_mol_per_L_of_etchant_with_its_parts_together": {"ωB97M-V": 6.8, "PBE0-D3(BJ)": 5.3, "r²SCAN-D4": 5.8, "LC-ωPBE-D3(BJ)": 6.4, "ωB97M-V in C-PCM": 7.1}}, {"celsius": 80, "barrier_by_ωB97M-V_kJ_per_mol": 45.5, "log10_of_the_rate_per_second_with_1_mol_per_L_of_etchant_with_its_parts_together": {"ωB97M-V": 6.1, "PBE0-D3(BJ)": 4.9, "r²SCAN-D4": 5.3, "LC-ωPBE-D3(BJ)": 5.8, "ωB97M-V in C-PCM": 6.5}}], "net_reaction": {"about": "That bond's reaction with the neutral reagent, between separate molecules in the continuum with no explicit water, each at 1 mol/L but for water, which is pure. Against eight measured equilibria, ωB97M-V's net reactions are 28 kJ/mol (109%) too favourable for the four in which HF replaces a borate's OH, and 6 (47%) off on average for the rest. Against the NBS tables (Wagman et al., J. Phys. Chem. Ref. Data 11, Suppl. 2, 1982), ωB97M-V in SMD hydrates a lone HF 14 kJ/mol (43%) too weakly, and a water 4 kJ/mol (16%) too strongly, which by itself makes the side with HF too high.", "smiles": "F + [SiH3]N[Si](O[SiH3])(O[SiH3])O[SiH3] >> F[Si](O[SiH3])(O[SiH3])O[SiH3] + N[SiH3]", "free_energy_at_25_C_kJ_per_mol": {"ωB97M-V": -66.6, "PBE0-D3(BJ)": -61.6, "r²SCAN-D4": -71.6, "LC-ωPBE-D3(BJ)": -59.2, "CCSD(T)": -68.1, "ωB97M-V in C-PCM": -69.0}, "energy_without_thermal_terms_by_ωB97M-V_kJ_per_mol": -57.2}, "starts_in_the_search": 9665, "series": ["Si–NHSiH₃, with NH₂ or OSiH₃ on the centre, in which what changes is the number of OSiH₃ groups on the centre", "Si(OSiH₃)₃–NHSiH₃ with each etchant"], "structures_ang": {"the separate cluster": ["Si -1.515 -2.627 -0.269", "N -1.395 -1.097 0.542", "Si -0.470 0.241 0.056", "O 0.039 -0.096 -1.452", "Si 1.338 -0.160 -2.464", "O 0.831 0.514 1.007", "Si 1.923 -0.288 1.950", "O -1.337 1.615 0.076", "Si -1.200 3.212 0.478", "H -2.203 -3.566 0.648", "H -2.288 -2.540 -1.535", "H -0.168 -3.153 -0.604", "H -1.940 -1.002 1.400", "H 2.587 -0.250 -1.671", "H 1.365 1.059 -3.306", "H 1.194 -1.359 -3.321", "H 3.128 0.563 2.068", "H 1.342 -0.527 3.292", "H 2.277 -1.586 1.326", "H -1.020 3.349 1.943", "H -0.039 3.812 -0.222", "H -2.448 3.885 0.057"], "the reactants' complex": ["Si 1.013 -1.398 -2.750", "O 1.180 -0.905 -1.173", "Si 1.448 0.272 -0.118", "O 1.916 -0.289 1.304", "Si 2.058 -1.431 2.492", "O 2.427 1.412 -0.668", "Si 3.691 2.057 -1.520", "N -0.115 1.117 0.167", "Si -0.078 2.875 0.673", "F -1.552 0.579 -2.078", "O -2.812 -1.192 -1.174", "O -1.510 -0.467 1.972", "O -4.065 -0.104 1.004", "O -1.198 -2.683 0.360", "H 1.050 -0.221 -3.645", "H -0.264 -2.128 -2.879", "H 2.146 -2.302 -3.055", "H 1.120 -1.090 3.584", "H 1.733 -2.761 1.930", "H 3.453 -1.403 2.984", "H 3.968 1.196 -2.692", "H 4.875 2.121 -0.635", "H 3.293 3.414 -1.953", "H -0.699 1.019 -0.705", "H 0.923 2.975 1.751", "H 0.292 3.648 -0.524", "H -1.442 3.180 1.144", "H -2.149 -0.260 -1.669", "H -0.651 0.564 0.894", "H -3.361 -0.802 -0.447", "H -2.180 -1.808 -0.702", "H -2.466 -0.306 1.792", "H -1.384 -0.362 2.927", "H -4.376 0.812 0.920", "H -4.812 -0.594 1.382", "H -0.282 -2.745 0.050", "H -1.186 -1.989 1.059"], "saddle 1": ["Si 1.911 -2.521 0.303", "O 1.120 -1.186 -0.303", "Si -0.386 -0.597 -0.370", "O -0.634 0.858 0.260", "Si -1.519 1.873 1.214", "O -1.611 -1.642 -0.396", "Si -2.632 -2.553 0.541", "N -0.425 -0.112 -2.157", "Si -2.083 0.059 -2.906", "F -0.375 -1.248 1.876", "O 1.988 1.982 1.990", "O 2.742 1.337 -0.535", "O 0.843 2.446 -2.252", "O 1.139 -0.098 3.253", "H 2.507 -2.194 1.615", "H 2.980 -2.845 -0.667", "H 0.964 -3.650 0.421", "H -2.958 1.590 1.007", "H -1.170 1.680 2.637", "H -1.205 3.255 0.791", "H -1.900 -3.675 1.163", "H -3.660 -3.081 -0.385", "H -3.277 -1.706 1.568", "H 0.080 0.801 -2.257", "H -1.901 0.881 -4.118", "H -2.554 -1.299 -3.225", "H -2.921 0.740 -1.903", "H 0.378 -0.680 2.562", "H 0.129 -0.782 -2.709", "H 2.285 1.771 1.064", "H 2.750 2.398 2.420", "H 2.451 0.410 -0.585", "H 2.145 1.806 -1.160", "H 1.106 2.818 -3.109", "H 0.288 3.126 -1.838", "H 1.508 0.716 2.753", "H 1.897 -0.679 3.437"], "intermediate 1": ["Si -0.374 2.840 -0.171", "O -0.086 1.230 -0.502", "Si -1.026 -0.107 -0.180", "O -2.268 -0.495 -1.195", "Si -3.879 -0.153 -1.319", "O -0.600 -1.122 1.070", "Si -1.186 -1.203 2.629", "N 0.117 -1.166 -1.376", "Si -0.093 -0.844 -3.149", "F -2.059 0.808 0.846", "O 2.038 1.471 2.545", "O 3.158 -0.153 0.879", "O 1.922 -2.392 1.027", "O 2.490 0.784 -1.422", "H -1.660 3.266 -0.768", "H 0.742 3.573 -0.810", "H -0.367 3.101 1.284", "H -4.366 -0.835 -2.541", "H -4.615 -0.666 -0.140", "H -4.097 1.307 -1.448", "H -2.650 -1.410 2.636", "H -0.512 -2.370 3.243", "H -0.828 0.021 3.383", "H 1.104 -1.074 -1.113", "H 1.186 -1.194 -3.803", "H -1.176 -1.721 -3.627", "H -0.402 0.584 -3.334", "H 1.099 1.289 2.710", "H 2.712 0.468 1.555", "H 2.454 1.470 3.422", "H -0.106 -2.153 -1.197", "H 2.079 -2.878 1.853", "H 2.957 0.224 -0.052", "H 2.699 -1.071 0.952", "H 0.987 -2.096 1.066", "H 3.004 1.533 -1.760", "H 1.602 1.138 -1.194"], "saddle 2": ["Si 0.230 3.021 -0.727", "O 0.379 1.472 -0.122", "Si 1.006 0.071 -0.703", "O 0.120 -1.255 -0.488", "Si -0.295 -2.667 0.244", "O 2.599 -0.054 -0.859", "Si 4.215 -0.121 -0.587", "N 1.503 -0.196 1.695", "Si 2.130 1.293 2.405", "F 0.633 0.329 -2.306", "O -4.055 -2.534 -0.090", "O -1.927 0.793 1.406", "O -3.336 -0.095 -0.546", "O -2.108 0.079 -2.796", "H 1.456 3.371 -1.478", "H 0.057 3.913 0.439", "H -0.955 3.095 -1.611", "H 0.922 -3.471 0.504", "H -1.205 -3.399 -0.664", "H -0.981 -2.375 1.524", "H 4.468 -0.465 0.833", "H 4.814 1.196 -0.897", "H 4.793 -1.165 -1.463", "H 2.140 -0.992 1.788", "H 2.970 1.990 1.403", "H 2.961 1.017 3.603", "H 0.975 2.135 2.780", "H -3.623 -3.187 -0.665", "H -5.007 -2.659 -0.237", "H -3.599 -1.067 -0.389", "H 0.628 -0.475 2.146", "H -1.067 1.051 1.017", "H -1.717 0.101 2.053", "H -2.757 0.231 0.237", "H -2.810 -0.021 -1.423", "H -1.139 0.188 -2.726", "H -2.418 0.850 -3.296"], "the products' complex": ["Si -0.883 2.627 2.239", "O 0.083 1.852 1.123", "Si 0.778 1.946 -0.332", "O 2.268 1.375 -0.298", "Si 3.777 1.172 0.355", "O -0.063 1.150 -1.461", "Si -1.418 1.249 -2.435", "N -1.754 -1.953 0.924", "Si -3.098 -0.727 0.956", "F 0.807 3.496 -0.750", "O -1.074 -2.761 -1.661", "O 2.416 -2.049 0.363", "O 1.270 -1.366 -2.059", "O 0.571 -0.962 2.054", "H -1.419 1.579 3.132", "H -0.057 3.592 2.997", "H -1.979 3.326 1.532", "H 3.647 0.654 1.734", "H 4.461 2.486 0.371", "H 4.515 0.223 -0.502", "H -2.297 2.324 -1.924", "H -0.972 1.546 -3.813", "H -2.101 -0.060 -2.380", "H -2.002 -2.817 1.425", "H -2.520 0.515 0.417", "H -3.502 -0.586 2.366", "H -4.176 -1.260 0.103", "H 2.394 -3.015 0.435", "H -0.867 -1.584 1.375", "H -1.729 -2.412 -2.284", "H -1.497 -2.243 -0.060", "H 0.990 -0.436 -1.963", "H 2.067 -1.851 -0.538", "H -0.236 -2.292 -1.886", "H 1.784 -1.403 -2.880", "H 1.276 -1.326 1.459", "H 0.543 -0.009 1.866"]}, "run_times": ["search by a learned potential (OrbMol-v2) plus a model of solvation (37 atoms): 1,325 s on 32 vCPUs (AMD EPYC).", "convergence of saddles, with the descents to their ends, by B3LYP-D4 in C-PCM water, in PySCF, 2 runs (37 atoms): 1,237 to 1,638 s each on 16 vCPUs (Intel Xeon).", "relaxation of the lowest candidates by B3LYP-D4 in C-PCM water, in PySCF, 3 runs (37 atoms): 792 to 1,072 s each on 16 vCPUs (AMD EPYC).", "vibrations by B3LYP-D4 in C-PCM water, in PySCF, 10 runs (37 atoms): 693 to 1,339 s each on 32 vCPUs (AMD EPYC, Intel Xeon).", "search by a learned potential (OrbMol-v2) plus a model of solvation, 3 runs (15 to 22 atoms): 192 to 442 s each on 16 vCPUs (AMD EPYC).", "relaxation of the lowest candidates by B3LYP-D4 in C-PCM water, in PySCF, 2 runs (17 to 22 atoms): 213 to 299 s each on 8 vCPUs (AMD EPYC).", "vibrations by B3LYP-D4 in C-PCM water, in PySCF, 2 runs (17 to 22 atoms): 227 to 541 s each on 16 vCPUs (AMD EPYC).", "relaxation of the lowest candidates by B3LYP-D4 in C-PCM water, in PySCF, 3 runs (2 to 15 atoms): 12 to 165 s each on 4 vCPUs (AMD EPYC, Intel Xeon).", "vibrations by B3LYP-D4 in C-PCM water, in PySCF, 3 runs (2 to 15 atoms): 7 to 311 s each on 4 vCPUs (AMD EPYC).", "search by a learned potential (OrbMol-v2) plus a model of solvation, 2 runs (2 to 7 atoms): 11 to 22 s each on 4 vCPUs (AMD EPYC).", "def2-TZVPD single points in PySCF, in four functionals in SMD water, and in ωB97M-V also in C-PCM and a vacuum, 5 runs (37 atoms): 1,094 to 1,894 s each on 8 vCPUs (AMD EPYC, Intel Xeon).", "def2-TZVPD single points in PySCF, in four functionals in SMD water, and in ωB97M-V also in C-PCM and a vacuum, 5 runs (2 to 22 atoms): 11 to 565 s each on 4 vCPUs (AMD EPYC, Intel Xeon)."]}